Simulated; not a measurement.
{"formula": "ZrSiS", "space_group": "P4/nmm", "property": "the elastic constants, and the bulk, shear and Young's moduli", "method": {"name": "small strains, starting from the crystal as relaxed in RPBE", "program": "our DFT code", "run_in": "RPBE", "as_run": ["Our DFT code strained the relaxed crystal, in RPBE."], "in_general": "The cell is strained slightly along each independent direction, its atoms are relaxed, and the elastic constants are read from the stresses, in the ground state's own method and magnetic order. The moduli are Hill's means for a dense polycrystal at 0 K. They say how a perfect crystal gives at first, and nothing of when it yields or breaks. Our DFT code, VASP or ABINIT gives the forces and stresses, and our own scripts fit the constants to them. Outside our DFT code they also relax the atoms, and they correct VASP's stress for its cutoff."}, "notes": ["Our DFT code strained the relaxed crystal, in RPBE."], "values": {"bulk_modulus_in_GPa": 116, "shear_modulus_in_GPa": 82, "Young's_modulus_in_GPa": 199}, "structure": {"origin_choice": 2, "cell": {"a": 3.573, "c": 8.215}, "sites": [["Zr", "2c", 0.25, 0.25, 0.2676], ["Si", "2a", 0.75, 0.25, 0], ["S", "2c", 0.25, 0.25, 0.6234]], "relaxed_in": "RPBE", "starting_structure": "a measured one from the Crystallography Open Database"}, "notes_on_the_results": {"notes": ["Elastic constants in GPa (atoms relaxed under strains of about 2%, x along a and y in the plane of a and b): C₁₁ = 245, C₁₂ = 65.7, C₁₃ = 72.7, C₃₃ = 156, C₄₄ = 80.7, C₆₆ = 117.", "A polycrystal, by Hill's mean: bulk modulus 116 GPa, shear modulus 81.8 GPa, Young's modulus 199 GPa, Poisson's ratio 0.22."]}, "run_times": {"this_calculation": ["Our DFT code, RPBE relaxation in a fixed cell for the elastic constants, 4 runs (6 atoms, 3,249 k-points): from 17 s to 70 s (both of those: 5 steps) on 16 vCPUs, summing to 2.4 min."]}}